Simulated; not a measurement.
{"material": "amorphous AlLaO₃ on Ga₂AsSb", "family": "amorphous insulators on silicon, germanium and other cubic channels", "design": {"channel": "Ga2AsSb", "host": "La", "guest": "Al", "share": 0.5, "nitrogen": 0}, "what": "one periodic stack of amorphous AlLaO₃ and Ga₂AsSb(001), with two interfaces", "formula": "Al29Ga48La29As20O99Sb20", "method": "A stack is periodic, with two abrupt interfaces on Ga₂AsSb(001), and has no native oxide, interlayer, hydrogen or fixed charge. Both of the channel's faces end in Ga. The insulator has just enough extra anions to take the electrons of the faces' cut bonds. The channel is an unstrained, ordered cell of eight atoms, and not a random alloy. The insulator was melted and quenched between the faces by the learned potential PET-MAD, with every mass set to 25 u, under restraints that keep the channel whole, its back bonds free of anions, the anions apart and the film unpolarised. Then r²SCAN relaxed it for up to about eight steps at one k-point, with the channel's inner planes held, and lined up the two sides by the potentials at their atoms. The insulator's edges are medians over 6 cells of the glass alone, which PET-MAD quenched and r²SCAN relaxed. They are from PBE0 with 1/ε∞ of exact exchange, in one snapshot of PET-MAD's zero-point and 300 K vibrations. The channel's edges are HSE06's at r²SCAN's lattice, with the valence edge raised as spin–orbit coupling raises r²SCAN's. The code is our DFT code, but for the channel's lattice and spin–orbit shift and the glass's ε∞, which are VASP's.", "check_against_measurements": {"summary": "This method failed its check, against internal photoemission from one group on 12 channels and photoemission from seven groups on silicon. Between channels, a change in the insulator's conduction edge over the channel's valence edge was 0.68 eV off (root mean square), where 0.5 was allowed and predicting no change gives 0.70. A change of insulator was 0.69 eV off for electrons, against 0.64, and 0.87 for holes, against 0.92. Without silica, both were about twice as far off as predicting no change. Against internal photoemission, the conduction edges of insulators other than silica lay 0.5 eV too low on silicon, on average, and 0.5 eV too high on germanium. Barriers for holes were 0.7 eV too high on average, and Al₂O₃'s and HfO₂'s on silicon 0.9 to 2.3 eV too high. Nine of the alloy channels weren't compared, SiGe among them. The channel's gap, which the barrier for electrons subtracts, is unchecked, as are the density, the permittivity and the bonds.", "properties": {}}, "caveats": ["The potential feels no long-range field, and it sets where the ions near the interface end up, and so the interface's dipole. Melting eight pairs again in r²SCAN moved their mean barriers by up to 0.7 eV, and the standard errors leave that out.", "A stack has a gap if r²SCAN gives it over 0.3 eV at its one k-point. The others are averaged in, and the mean is unsound if they are the majority.", "By our own rule, a cell is partly crystallised if its cations' strongest Bragg peak is over half a perfect crystal's. Glassy ones have 0.15 to 0.4 of it, and some lie between.", "The hybrid's gaps of these glasses can miss those of real films by about 2 eV either way. Silica's is 9.9 eV against a measured 8.9 (Afanas'ev and Stesmans, 2000)."], "this_stack": {"electron_barrier_ev": 2.668, "hole_barrier_ev": 3.076, "r2scan_gap_at_one_k_point_ev": 1.245}, "mean_of_all_stacks": {"electron_barrier_ev": 2.768, "hole_barrier_ev": 2.972, "percent_with_a_gap": 90.0}, "partly_crystallised": false, "strongest_bragg_peak_of_the_cations": 0.151, "mean_atom_of_the_channel_faces": {"bonds_to_insulator_anions": 2.0, "bonds_to_insulator_cations": 0.125, "bonds_along_the_face": 0.0, "share_with_under_four_bonds": 0.0}, "largest_force_left_ev_angstrom": 0.192, "quench_ps": 13.8, "structure_from_learned_potential": {"lattice_angstrom": [[11.814, 0.0, 0.0], [0.0, 11.814, 0.0], [0.0, 0.0, 33.323]], "sites_fractional": [["Ga", 0.0402, 0.0328, 0.4408], ["Ga", 0.2382, 0.2432, 0.4404], ["Ga", 0.0336, 0.4911, 0.4406], ["Ga", 0.2069, 0.7247, 0.4424], ["Ga", 0.5487, 0.0468, 0.4542], ["Ga", 0.7302, 0.2588, 0.4512], ["Ga", 0.5439, 0.5258, 0.4455], ["Ga", 0.749, 0.745, 0.4302], ["As", 0.1386, 0.3731, 0.394], ["Sb", 0.3854, 0.1163, 0.4039], ["As", 0.125, 0.8771, 0.3977], ["Sb", 0.3806, 0.6301, 0.4044], ["As", 0.6338, 0.3845, 0.4], ["Sb", 0.871, 0.1339, 0.4045], ["As", 0.6302, 0.8936, 0.4024], ["Sb", 0.891, 0.6128, 0.3953], ["Ga", 0.008, 0.2501, 0.3553], ["Ga", 0.2467, 0.0006, 0.3551], ["Ga", 0.0117, 0.7524, 0.3531], ["Ga", 0.2502, 0.5078, 0.3544], ["Ga", 0.5096, 0.2516, 0.3572], ["Ga", 0.7469, 0.0076, 0.3554], ["Ga", 0.51, 0.7579, 0.3574], ["Ga", 0.7435, 0.5013, 0.353], ["As", 0.125, 0.125, 0.3102], ["Sb", 0.375, 0.375, 0.3102], ["As", 0.125, 0.625, 0.3102], ["Sb", 0.375, 0.875, 0.3102], ["As", 0.625, 0.125, 0.3102], ["Sb", 0.875, 0.375, 0.3102], ["As", 0.625, 0.625, 0.3102], ["Sb", 0.875, 0.875, 0.3102], ["Ga", 0.0087, 0.0, 0.2659], ["Ga", 0.2413, 0.25, 0.2659], ["Ga", 0.0087, 0.5, 0.2659], ["Ga", 0.2413, 0.75, 0.2659], ["Ga", 0.5087, 0.0, 0.2659], ["Ga", 0.7413, 0.25, 0.2659], ["Ga", 0.5087, 0.5, 0.2659], ["Ga", 0.7413, 0.75, 0.2659], ["As", 0.125, 0.375, 0.2216], ["Sb", 0.375, 0.125, 0.2216], ["As", 0.125, 0.875, 0.2216], ["Sb", 0.375, 0.625, 0.2216], ["As", 0.625, 0.375, 0.2216], ["Sb", 0.875, 0.125, 0.2216], ["As", 0.625, 0.875, 0.2216], ["Sb", 0.875, 0.625, 0.2216], ["Ga", 0.0087, 0.25, 0.1773], ["Ga", 0.2413, 0.0, 0.1773], ["Ga", 0.0087, 0.75, 0.1773], ["Ga", 0.2413, 0.5, 0.1773], ["Ga", 0.5087, 0.25, 0.1773], ["Ga", 0.7413, 0.0, 0.1773], ["Ga", 0.5087, 0.75, 0.1773], ["Ga", 0.7413, 0.5, 0.1773], ["As", 0.125, 0.125, 0.1329], ["Sb", 0.375, 0.375, 0.1329], ["As", 0.125, 0.625, 0.1329], ["Sb", 0.375, 0.875, 0.1329], ["As", 0.625, 0.125, 0.1329], ["Sb", 0.875, 0.375, 0.1329], ["As", 0.625, 0.625, 0.1329], ["Sb", 0.875, 0.875, 0.1329], ["Ga", 0.0121, 0.0039, 0.0866], ["Ga", 0.2428, 0.245, 0.0864], ["Ga", 0.0085, 0.507, 0.088], ["Ga", 0.2462, 0.7417, 0.0868], ["Ga", 0.5051, 0.0076, 0.0887], ["Ga", 0.7465, 0.2428, 0.0898], ["Ga", 0.5064, 0.5035, 0.0884], ["Ga", 0.7396, 0.7484, 0.0891], ["As", 0.1307, 0.3842, 0.0431], ["Sb", 0.3734, 0.1181, 0.0379], ["As", 0.1357, 0.8757, 0.0446], ["Sb", 0.3835, 0.6243, 0.0376], ["As", 0.6224, 0.3639, 0.05], ["Sb", 0.8805, 0.1362, 0.039], ["As", 0.622, 0.8797, 0.0483], ["Sb", 0.8702, 0.6272, 0.0422], ["Ga", 0.9744, 0.3145, 1.0], ["Ga", 0.2696, 0.9578, 0.9926], ["Ga", 0.9946, 0.7825, 0.0035], ["Ga", 0.2869, 0.4569, 0.9952], ["Ga", 0.5105, 0.2575, 0.9997], ["Ga", 0.7606, 0.9735, 0.0047], ["Ga", 0.4937, 0.7898, 0.9979], ["Ga", 0.7356, 0.4758, 0.0053], ["O", 0.2899, 0.5835, 0.5419], ["O", 0.7659, 0.962, 0.5273], ["Al", 0.1753, 0.9107, 0.5093], ["O", 0.3702, 0.8532, 0.9741], ["O", 0.5974, 0.2209, 0.9553], ["Al", 0.7974, 0.0624, 0.8763], ["La", 0.605, 0.5831, 0.6879], ["Al", 0.8739, 0.4937, 0.932], ["O", 0.4167, 0.3719, 0.9753], ["O", 0.6065, 0.3769, 0.7306], ["La", 0.527, 0.5631, 0.8497], ["Al", 0.6508, 0.0707, 0.7055], ["Al", 0.037, 0.3034, 0.7129], ["Al", 0.6097, 0.8876, 0.6371], ["Al", 0.1667, 0.6247, 0.5175], ["O", 0.6692, 0.7503, 0.6473], ["O", 0.801, 0.0392, 0.8245], ["La", 0.0115, 0.9073, 0.8316], ["O", 0.9385, 0.2767, 0.8223], ["O", 0.1576, 0.1461, 0.5778], ["Al", 0.3389, 0.3713, 0.8271], ["O", 0.3724, 0.0432, 0.5714], ["La", 0.8421, 0.6229, 0.7973], ["O", 0.708, 0.9911, 0.9533], ["La", 0.4733, 0.1132, 0.8034], ["O", 0.4943, 0.698, 0.7308], ["La", 0.751, 0.13, 0.561], ["Al", 0.0178, 0.4912, 0.581], ["O", 0.6296, 0.9618, 0.5903], ["O", 0.8851, 0.8887, 0.988], ["Al", 0.4986, 0.4519, 0.9409], ["O", 0.1934, 0.0303, 0.9518], ["O", 0.5967, 0.8899, 0.8179], ["O", 0.1402, 0.5874, 0.4642], ["La", 0.1611, 0.5899, 0.8145], ["O", 0.2781, 0.301, 0.4912], ["La", 0.9235, 0.8456, 0.5292], ["La", 0.9222, 0.5263, 0.6959], ["Al", 0.6045, 0.3858, 0.7828], ["O", 0.4648, 0.9112, 0.6476], ["O", 0.0233, 0.7527, 0.9502], ["La", 0.8321, 0.8098, 0.9255], ["O", 0.6469, 0.6419, 0.4601], ["La", 0.8288, 0.1971, 0.7754], ["O", 0.0473, 0.6025, 0.5469], ["O", 0.8252, 0.8312, 0.7846], ["La", 0.295, 0.5332, 0.6158], ["La", 0.6963, 0.2944, 0.8804], ["Al", 0.8707, 0.1459, 0.6647], ["O", 0.6766, 0.5018, 0.8043], ["La", 0.1234, 0.7623, 0.7306], ["O", 0.5935, 0.1939, 0.4665], ["Al", 0.738, 0.6537, 0.5025], ["O", 0.8461, 0.4233, 0.8869], ["Al", 0.0434, 0.0537, 0.7309], ["O", 0.1406, 0.3972, 0.6936], ["O", 0.1154, 0.1606, 0.4605], ["O", 0.0175, 0.5265, 0.9252], ["O", 0.9729, 0.2534, 0.6675], ["O", 0.3024, 0.9717, 0.4978], ["O", 0.1889, 0.6499, 0.8889], ["O", 0.3713, 0.7099, 0.6082], ["Al", 0.2291, 0.0143, 0.5842], ["O", 0.9988, 0.6238, 0.754], ["O", 0.1164, 0.0728, 0.8664], ["O", 0.0443, 0.9547, 0.4881], ["O", 0.391, 0.5292, 0.683], ["O", 0.8994, 0.9625, 0.8917], ["O", 0.5108, 0.4812, 0.4969], ["O", 0.4318, 0.5783, 0.9249], ["La", 0.3135, 0.094, 0.8982], ["Al", 0.5634, 0.3907, 0.6016], ["O", 0.6511, 0.0886, 0.8844], ["La", 0.0137, 0.9119, 0.6354], ["La", 0.0168, 0.0996, 0.9275], ["O", 0.5472, 0.0086, 0.5084], ["O", 0.3483, 0.1992, 0.7574], ["Al", 0.6482, 0.636, 0.9372], ["O", 0.5962, 0.2611, 0.5727], ["Al", 0.7233, 0.9371, 0.7973], ["O", 0.4245, 0.7268, 0.8486], ["O", 0.5982, 0.7609, 0.958], ["O", 0.3331, 0.2319, 0.845], ["O", 0.392, 0.9853, 0.8493], ["O", 0.1465, 0.4173, 0.5916], ["O", 0.868, 0.0962, 0.6154], ["La", 0.4793, 0.1389, 0.6271], ["O", 0.6214, 0.5088, 0.9649], ["O", 0.1887, 0.766, 0.4972], ["O", 0.6917, 0.9658, 0.6719], ["O", 0.4603, 0.4021, 0.7977], ["O", 0.9837, 0.5182, 0.8275], ["O", 0.0548, 0.2904, 0.9529], ["O", 0.4237, 0.4108, 0.5822], ["Al", 0.9618, 0.3933, 0.8537], ["O", 0.7707, 0.641, 0.7237], ["O", 0.0042, 0.057, 0.7813], ["O", 0.9271, 0.0383, 0.6969], ["O", 0.1138, 0.187, 0.7304], ["Al", 0.3629, 0.652, 0.7119], ["O", 0.612, 0.5319, 0.6001], ["O", 0.9466, 0.3722, 0.5586], ["O", 0.9003, 0.8126, 0.5955], ["O", 0.9825, 0.4039, 0.4816], ["O", 0.8558, 0.1822, 0.8984], ["La", 0.784, 0.6409, 0.6008], ["O", 0.2899, 0.7558, 0.6836], ["La", 0.4629, 0.309, 0.5172], ["O", 0.2359, 0.938, 0.6305], ["O", 0.656, 0.2601, 0.8063], ["O", 0.2755, 0.627, 0.7536], ["Al", 0.4166, 0.9614, 0.5297], ["O", 0.5174, 0.1174, 0.6944], ["O", 0.6453, 0.6818, 0.8866], ["Al", 0.2971, 0.5597, 0.9041], ["Al", 0.1059, 0.4028, 0.9235], ["Al", 0.6032, 0.0834, 0.9357], ["Al", 0.8668, 0.4093, 0.5157], ["O", 0.795, 0.5364, 0.5255], ["Al", 0.0539, 0.6698, 0.9083], ["La", 0.3211, 0.3742, 0.7307], ["O", 0.7523, 0.4502, 0.6724], ["La", 0.1058, 0.2687, 0.5226], ["La", 0.4759, 0.6399, 0.5495], ["O", 0.7983, 0.6164, 0.9416], ["O", 0.1404, 0.9561, 0.7138], ["La", 0.146, 0.2619, 0.6334], ["La", 0.129, 0.2096, 0.8143], ["O", 0.8553, 0.405, 0.9755], ["O", 0.144, 0.7945, 0.7994], ["O", 0.784, 0.2897, 0.5024], ["O", 0.6985, 0.0213, 0.7524], ["O", 0.743, 0.1934, 0.6914], ["O", 0.2233, 0.3888, 0.7929], ["La", 0.7985, 0.8314, 0.7113], ["O", 0.6864, 0.7402, 0.5423], ["O", 0.5452, 0.4033, 0.8943], ["O", 0.4852, 0.8324, 0.5407], ["O", 0.4704, 0.0252, 0.9289], ["O", 0.8316, 0.7484, 0.4784], ["La", 0.5142, 0.8594, 0.8878], ["O", 0.9224, 0.3563, 0.7388], ["O", 0.9468, 0.5461, 0.6227], ["O", 0.2332, 0.4645, 0.9407], ["O", 0.967, 0.7815, 0.682], ["La", 0.4209, 0.8088, 0.7878], ["Al", 0.6721, 0.3305, 0.6862], ["La", 0.3202, 0.0584, 0.7096], ["O", 0.095, 0.3516, 0.8746], ["Al", 0.3427, 0.8282, 0.6399], ["O", 0.4139, 0.9767, 0.7602], ["O", 0.1345, 0.9187, 0.5599], ["O", 0.9638, 0.7349, 0.8722], ["Al", 0.6321, 0.8911, 0.5418], ["O", 0.3169, 0.2051, 0.6574], ["O", 0.3237, 0.4909, 0.8577], ["O", 0.5681, 0.3245, 0.6485]]}, "structure_after_r2scan": {"lattice_angstrom": [[11.814, 0.0, 0.0], [0.0, 11.814, 0.0], [0.0, 0.0, 33.323]], "sites_fractional": [["Ga", 0.0334, 0.0097, 0.438], ["Ga", 0.2287, 0.2351, 0.4377], ["Ga", 0.023, 0.4863, 0.4405], ["Ga", 0.2057, 0.718, 0.4425], ["Ga", 0.5426, 0.0503, 0.4545], ["Ga", 0.7533, 0.2457, 0.4538], ["Ga", 0.5385, 0.5062, 0.4451], ["Ga", 0.7373, 0.7333, 0.4362], ["As", 0.132, 0.3716, 0.3937], ["Sb", 0.386, 0.1202, 0.4021], ["As", 0.1295, 0.8677, 0.3962], ["Sb", 0.3789, 0.6222, 0.4051], ["As", 0.644, 0.3772, 0.4009], ["Sb", 0.8735, 0.1239, 0.4026], ["As", 0.6257, 0.888, 0.4063], ["Sb", 0.8832, 0.6146, 0.3968], ["Ga", 0.0058, 0.2471, 0.3547], ["Ga", 0.2478, 0.0008, 0.3549], ["Ga", 0.0082, 0.7482, 0.3531], ["Ga", 0.2475, 0.5051, 0.3544], ["Ga", 0.5143, 0.2536, 0.357], ["Ga", 0.7407, 0.0014, 0.3563], ["Ga", 0.5066, 0.7545, 0.3586], ["Ga", 0.7421, 0.5006, 0.353], ["As", 0.125, 0.125, 0.3102], ["Sb", 0.375, 0.375, 0.3102], ["As", 0.125, 0.625, 0.3102], ["Sb", 0.375, 0.875, 0.3102], ["As", 0.625, 0.125, 0.3102], ["Sb", 0.875, 0.375, 0.3102], ["As", 0.625, 0.625, 0.3102], ["Sb", 0.875, 0.875, 0.3102], ["Ga", 0.0087, 0.0, 0.2659], ["Ga", 0.2413, 0.25, 0.2659], ["Ga", 0.0087, 0.5, 0.2659], ["Ga", 0.2413, 0.75, 0.2659], ["Ga", 0.5087, 0.0, 0.2659], ["Ga", 0.7413, 0.25, 0.2659], ["Ga", 0.5087, 0.5, 0.2659], ["Ga", 0.7413, 0.75, 0.2659], ["As", 0.125, 0.375, 0.2216], ["Sb", 0.375, 0.125, 0.2216], ["As", 0.125, 0.875, 0.2216], ["Sb", 0.375, 0.625, 0.2216], ["As", 0.625, 0.375, 0.2216], ["Sb", 0.875, 0.125, 0.2216], ["As", 0.625, 0.875, 0.2216], ["Sb", 0.875, 0.625, 0.2216], ["Ga", 0.0087, 0.25, 0.1773], ["Ga", 0.2413, 0.0, 0.1773], ["Ga", 0.0087, 0.75, 0.1773], ["Ga", 0.2413, 0.5, 0.1773], ["Ga", 0.5087, 0.25, 0.1773], ["Ga", 0.7413, 0.0, 0.1773], ["Ga", 0.5087, 0.75, 0.1773], ["Ga", 0.7413, 0.5, 0.1773], ["As", 0.125, 0.125, 0.1329], ["Sb", 0.375, 0.375, 0.1329], ["As", 0.125, 0.625, 0.1329], ["Sb", 0.375, 0.875, 0.1329], ["As", 0.625, 0.125, 0.1329], ["Sb", 0.875, 0.375, 0.1329], ["As", 0.625, 0.625, 0.1329], ["Sb", 0.875, 0.875, 0.1329], ["Ga", 0.0096, 0.0048, 0.0869], ["Ga", 0.2394, 0.2466, 0.0864], ["Ga", 0.0053, 0.5093, 0.0874], ["Ga", 0.2447, 0.7411, 0.0865], ["Ga", 0.5041, 0.0073, 0.0887], ["Ga", 0.7418, 0.2466, 0.09], ["Ga", 0.5023, 0.5053, 0.0879], ["Ga", 0.7389, 0.7478, 0.0894], ["As", 0.1214, 0.3815, 0.0427], ["Sb", 0.3663, 0.1154, 0.0391], ["As", 0.1285, 0.8735, 0.0456], ["Sb", 0.3761, 0.6203, 0.0364], ["As", 0.6134, 0.3626, 0.0499], ["Sb", 0.8739, 0.1355, 0.0406], ["As", 0.618, 0.8745, 0.0488], ["Sb", 0.8629, 0.6261, 0.0407], ["Ga", 0.9614, 0.31, 1.0], ["Ga", 0.2598, 0.9572, 0.9941], ["Ga", 0.9882, 0.783, 0.0025], ["Ga", 0.272, 0.4524, 0.9941], ["Ga", 0.4988, 0.2546, 0.0], ["Ga", 0.7562, 0.9726, 0.0065], ["Ga", 0.4887, 0.7859, 0.9974], ["Ga", 0.7221, 0.4769, 0.0044], ["O", 0.2746, 0.5628, 0.5383], ["O", 0.7381, 0.9357, 0.5274], ["Al", 0.1592, 0.901, 0.5094], ["O", 0.3598, 0.8498, 0.9788], ["O", 0.5807, 0.2088, 0.9558], ["Al", 0.7834, 0.0565, 0.8741], ["La", 0.584, 0.5752, 0.7127], ["Al", 0.8555, 0.4817, 0.9314], ["O", 0.4023, 0.3678, 0.9768], ["O", 0.5976, 0.3619, 0.7295], ["La", 0.504, 0.5521, 0.8477], ["Al", 0.6198, 0.0765, 0.7038], ["Al", 0.9907, 0.2975, 0.7106], ["Al", 0.5752, 0.8728, 0.6432], ["Al", 0.1536, 0.6184, 0.5165], ["O", 0.6368, 0.7376, 0.6578], ["O", 0.7848, 0.0448, 0.8222], ["La", 0.9974, 0.8936, 0.8347], ["O", 0.9227, 0.2629, 0.8194], ["O", 0.1405, 0.1393, 0.5791], ["Al", 0.3151, 0.3562, 0.8248], ["O", 0.3542, 0.0291, 0.5749], ["La", 0.8139, 0.6257, 0.7999], ["O", 0.6901, 0.9818, 0.9573], ["La", 0.4419, 0.0914, 0.7986], ["O", 0.4467, 0.6901, 0.7395], ["La", 0.7246, 0.1079, 0.5594], ["Al", 0.0089, 0.512, 0.5837], ["O", 0.6068, 0.9214, 0.5942], ["O", 0.8853, 0.8968, 0.987], ["Al", 0.4783, 0.4491, 0.941], ["O", 0.1789, 0.0256, 0.9539], ["O", 0.5738, 0.9128, 0.8201], ["O", 0.1255, 0.5888, 0.4632], ["La", 0.1245, 0.5646, 0.8115], ["O", 0.2581, 0.2828, 0.4905], ["La", 0.9135, 0.8206, 0.533], ["La", 0.9044, 0.5361, 0.6958], ["Al", 0.5794, 0.3759, 0.7813], ["O", 0.4315, 0.8965, 0.6548], ["O", 0.0102, 0.7458, 0.9494], ["La", 0.8148, 0.8021, 0.9283], ["O", 0.6347, 0.625, 0.4636], ["La", 0.8001, 0.203, 0.7728], ["O", 0.0323, 0.6173, 0.5463], ["O", 0.789, 0.8331, 0.7838], ["La", 0.3178, 0.5247, 0.6167], ["La", 0.6723, 0.2795, 0.8837], ["Al", 0.8426, 0.1302, 0.6629], ["O", 0.6369, 0.5107, 0.7943], ["La", 0.097, 0.7619, 0.7314], ["O", 0.6138, 0.1876, 0.4632], ["Al", 0.7246, 0.624, 0.507], ["O", 0.8249, 0.4074, 0.8874], ["Al", 0.0137, 0.0429, 0.7303], ["O", 0.0957, 0.3914, 0.6952], ["O", 0.1076, 0.1421, 0.4538], ["O", 0.9985, 0.5158, 0.9263], ["O", 0.9464, 0.2363, 0.6644], ["O", 0.2787, 0.9766, 0.5008], ["O", 0.1653, 0.6347, 0.8866], ["O", 0.3563, 0.7121, 0.6018], ["Al", 0.2079, 0.0044, 0.5844], ["O", 0.9785, 0.6255, 0.7586], ["O", 0.0947, 0.0553, 0.8685], ["O", 0.0278, 0.9379, 0.4869], ["O", 0.3703, 0.5132, 0.6877], ["O", 0.8742, 0.9498, 0.8908], ["O", 0.4939, 0.4584, 0.4946], ["O", 0.4076, 0.5707, 0.9242], ["La", 0.291, 0.0774, 0.8965], ["Al", 0.5408, 0.374, 0.5952], ["O", 0.639, 0.075, 0.8865], ["La", 0.9914, 0.9001, 0.6361], ["La", 0.9957, 0.0855, 0.9297], ["O", 0.502, 0.0622, 0.5085], ["O", 0.2969, 0.1703, 0.7563], ["Al", 0.632, 0.6275, 0.935], ["O", 0.5926, 0.2576, 0.5658], ["Al", 0.6984, 0.9477, 0.7962], ["O", 0.4088, 0.7164, 0.8492], ["O", 0.5904, 0.755, 0.9566], ["O", 0.3114, 0.2171, 0.8439], ["O", 0.3578, 0.9651, 0.8462], ["O", 0.1355, 0.4686, 0.6082], ["O", 0.8413, 0.0779, 0.614], ["La", 0.4302, 0.1652, 0.6266], ["O", 0.6019, 0.5047, 0.9649], ["O", 0.1953, 0.7585, 0.4979], ["O", 0.6579, 0.9614, 0.6746], ["O", 0.4348, 0.3818, 0.7943], ["O", 0.9468, 0.5018, 0.8263], ["O", 0.0386, 0.2803, 0.953], ["O", 0.3936, 0.3403, 0.5868], ["Al", 0.9379, 0.3757, 0.8529], ["O", 0.758, 0.6409, 0.7302], ["O", 0.0024, 0.0136, 0.7812], ["O", 0.8931, 0.0257, 0.6979], ["O", 0.0463, 0.187, 0.7379], ["Al", 0.3285, 0.6375, 0.7133], ["O", 0.546, 0.521, 0.5892], ["O", 0.9722, 0.3743, 0.5609], ["O", 0.8752, 0.8004, 0.598], ["O", 0.9782, 0.3968, 0.4817], ["O", 0.8432, 0.1721, 0.8986], ["La", 0.7313, 0.618, 0.6096], ["O", 0.26, 0.7341, 0.6802], ["La", 0.4514, 0.2768, 0.513], ["O", 0.2112, 0.9253, 0.6302], ["O", 0.6416, 0.2659, 0.8094], ["O", 0.231, 0.6169, 0.7522], ["Al", 0.4019, 0.9692, 0.529], ["O", 0.4856, 0.1235, 0.6929], ["O", 0.6291, 0.6686, 0.8841], ["Al", 0.2759, 0.5473, 0.9016], ["Al", 0.0868, 0.3924, 0.9228], ["Al", 0.5861, 0.0694, 0.9369], ["Al", 0.8744, 0.3935, 0.5202], ["O", 0.7831, 0.5067, 0.5293], ["Al", 0.0332, 0.6571, 0.9079], ["La", 0.2774, 0.3454, 0.7261], ["O", 0.719, 0.4697, 0.6689], ["La", 0.0884, 0.2334, 0.5167], ["La", 0.4459, 0.6426, 0.5369], ["O", 0.7807, 0.6048, 0.9412], ["O", 0.1117, 0.9555, 0.7072], ["La", 0.1085, 0.2829, 0.6278], ["La", 0.1101, 0.1872, 0.811], ["O", 0.8394, 0.398, 0.9763], ["O", 0.1349, 0.7848, 0.8012], ["O", 0.8117, 0.2594, 0.5068], ["O", 0.6621, 0.037, 0.7532], ["O", 0.7192, 0.1903, 0.6876], ["O", 0.1962, 0.3723, 0.7922], ["La", 0.7731, 0.8329, 0.7118], ["O", 0.6632, 0.7078, 0.5462], ["O", 0.527, 0.3978, 0.8952], ["O", 0.4835, 0.8419, 0.5281], ["O", 0.4538, 0.0131, 0.9264], ["O", 0.8189, 0.7208, 0.4843], ["La", 0.507, 0.856, 0.8823], ["O", 0.8727, 0.3612, 0.7315], ["O", 0.9094, 0.5467, 0.6208], ["O", 0.2157, 0.4529, 0.9398], ["O", 0.9421, 0.7676, 0.6843], ["La", 0.3419, 0.7979, 0.794], ["Al", 0.66, 0.3348, 0.6822], ["La", 0.3021, 0.0284, 0.7034], ["O", 0.0733, 0.3457, 0.8737], ["Al", 0.3166, 0.8139, 0.6383], ["O", 0.3802, 0.9528, 0.7578], ["O", 0.1117, 0.9097, 0.5596], ["O", 0.9385, 0.7202, 0.8729], ["Al", 0.6242, 0.8562, 0.5477], ["O", 0.2701, 0.2168, 0.6628], ["O", 0.3048, 0.4764, 0.8559], ["O", 0.5613, 0.3178, 0.6433]]}, "definitions": "The barrier for holes is the channel's valence edge less the insulator's, and that for electrons is the insulator's conduction edge less the channel's. By our own rule, the glass's valence edge passes over one filled level for every 20 anions, which in oxides usually puts it 0.2 to 0.7 eV under the highest, and with nitrogen can put it further. Its conduction edge passes over up to as many empty levels that are spread over fewer than ten atoms.", "run_times": ["r²SCAN and HSE06 on the channel's crystal in our DFT code (8 atoms): 91 s on 16 vCPUs (AMD EPYC).", "melt, quench and vibrations of the glass with PET-MAD, 6 runs (105 atoms): 854 to 948 s each on 4 vCPUs (Intel Xeon).", "r²SCAN relaxation of the glass in our DFT code, 6 runs (105 atoms): 147 to 746 s each on 16 vCPUs (AMD EPYC, Intel Xeon).", "levels of the glass in our DFT code, once with HSE06 and twice with dielectric-dependent PBE0, 6 runs (105 atoms): 318 to 396 s each on 16 vCPUs (AMD EPYC, Intel Xeon).", "melt and quench of the insulator on the channel with PET-MAD, 10 runs (245 atoms): 863 to 1,622 s each on 16 vCPUs (AMD EPYC, Intel Xeon).", "r²SCAN relaxation of the stack in our DFT code, 10 runs (245 atoms): 279 to 621 s each on 16 vCPUs (AMD EPYC, Intel Xeon)."]}